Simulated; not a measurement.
{"formula": "C2H6MnO6S", "space_group": "Fddd", "property": "magnetic ordering temperature, exchange couplings and magnons", "method": {"name": "r²SCAN+U+rVV10 (U = 1.7 eV on Mn) fit to collinear orders' energies, with a classical Monte Carlo", "program": "The DFT code and UppASD 6.0.2", "known_error": "On oxides and fluorides with a U it was mostly too low, and came within a quarter of the measured ordering temperature for 7 of 9 in our first test but only 1 of 11 in a second, where it gave 0.1 to 2 times the measured one, and it was far too high for a ferromagnetic iodide."}, "notes": ["The couplings are from the energies of collinear orders, with the relaxed crystal held. 15 runs were made, in cells of up to 128 atoms. The k-meshes have 8 to 16 points.", "The magnons are from linear spin-wave theory without anisotropy.", "The Curie–Weiss temperature is much rougher than an ordering temperature, and can have the wrong sign where couplings compete.", "A coupling's neighbours are the number of such pairs that an atom of its first site has, on average.", "With the same couplings, quantum spins S would have mean-field and Curie–Weiss temperatures (S + 1)/S times as large as these classical ones.", "With a U the couplings and magnons may still be too strong. Classical spins order too low, which can hide that in the temperature.", "The remaining notes are on the crystal's structure and ground state.", "In our tests on oxides of divalent Mn or Ni, the gap in r²SCAN with a U was mostly too narrow, by up to 1.8 eV.", "r²SCAN+U+rVV10 can choose the wrong magnetic order, or give one to a crystal that really has none."], "structure": {"origin_choice": 2, "cell": {"a": 12.4, "b": 13.264, "c": 13.998}, "sites": [["Mn", "16g", 0.125, 0.125, 0.3071], ["H", "32h", 0.0182, 0.3615, 0.7748], ["H", "32h", 0.0554, 0.0233, 0.5945], ["H", "32h", 0.0784, 0.2769, 0.4367], ["C", "32h", 0.0107, 0.282, 0.7939], ["O", "32h", 0.0468, 0.35, 0.1766], ["O", "32h", 0.0663, 0.0279, 0.1947], ["O", "32h", 0.106, 0.0011, 0.4084], ["S", "16f", 0.125, 0.2862, 0.125]], "relaxed_in": "r²SCAN+U+rVV10 (U = 1.7 eV on Mn)", "starting_structure": "a measured one from the Crystallography Open Database"}, "values": {"neel_temperature_K": 4.9, "mean_field_temperature_K": 7.7, "curie_weiss_temperature_K": -8.8, "model_keeps_the_order": true, "magnon_bandwidth_meV": 0.82, "fastest_magnon_speed_km_per_s": 0.59, "slowest_magnon_speed_km_per_s": 0.24, "mean_spins_with_what_they_induce_μB": {"Mn": 5.0}, "chief_couplings": [{"pair": "Mn–Mn", "distance_Å": 4.81, "neighbours": 2, "spins": "opposed", "J_meV": -0.55}, {"pair": "Mn–Mn", "distance_Å": 5.1, "neighbours": 1, "spins": "opposed", "J_meV": -0.1}, {"pair": "Mn–Mn", "distance_Å": 5.73, "neighbours": 4, "spins": "parallel", "J_meV": -0.03}, {"pair": "Mn–Mn", "distance_Å": 6.48, "neighbours": 2, "spins": "opposed", "J_meV": -0.46}]}, "ground_state": {"method": "r²SCAN+U+rVV10", "program": "dft", "energy_above_hull_meV_per_atom": 138, "magnetic_order": "antiferromagnetic"}, "notes_on_the_results": {"notes": ["They are fitted to E = −Σ J e·e over pairs of unit vectors, so a positive J favours parallel spins. There are 7 couplings, out to 8.9 Å, which take in those of longer bonds. Of the couplings, 3 are too small to tell from none, and taken as none. The fit misses the energies by 0.01 meV per spin, where those energies span 2.1 meV per spin.", "All of one atom's couplings add up to: Mn +2.00 meV. In such a sum each counts as positive where it favours this order. In the model, parallel spins lie 2.1 meV per spin above this order, with the structure held.", "In the model this order is stable against every small turn, so no spiral, canting or other order lies lower."]}, "run_times": {"this_property": ["r²SCAN+U+rVV10 single point, 15 runs (spin-polarised): from 12 s (64 atoms, 16 k-points) to 36 s (128 atoms, 12 k-points) on 16 vCPUs (AMD EPYC), summing to 6.4 min.", "UppASD, classical Heisenberg Monte Carlo temperature scan with the model's ground state and spin waves (4 spins and 18 couplings per cell, supercells of some thousands of spins): 22 s on 16 vCPUs (Intel Xeon).", "Together these used 1.8 vCPU-hours."]}}